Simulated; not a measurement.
{"formula": "Bi3GaO6", "space_group": "Cmc2_1", "property": "vacancy", "of": {"defect": "O vacancy", "charge": 0}, "method": {"name": "r²SCAN supercell, relaxed in a fixed cell", "program": "dft", "known_error": "In 25 pure metals the vacancy's energy was 0.3 eV from the measured one on average and up to 1.1 eV off, and O's in twelve oxides 0.8 eV and up to 1.9; no alloy or metallic compound was checked, and of magnetic compounds only two oxides, whose O vacancies were 0.3 and 0.9 eV too high."}, "notes": ["Only the neutral defect was calculated, though in a crystal with a gap a charged one may cost less.", "An element's sites are numbered in the order in which the structure lists them.", "The values leave out spin–orbit coupling.", "The remaining notes are on the crystal's structure and ground state.", "With spin–orbit coupling a gap in r²SCAN is usually too narrow, so it needn't be nearer the real one than the gap without."], "values": {"formation_energy_with_its_atom_put_in_its_element_eV": null, "element_as": null, "change_of_net_moment_muB": null}, "structure": {"cell": {"a": 9.516, "b": 11.87, "c": 5.447}, "sites": [["Bi", "4a", 0, 0.1005, 0], ["Bi", "8b", 0.1917, 0.3828, -0.0135], ["Ga", "4a", 0, 0.3047, 0.5409], ["O", "4a", 0, 0.276, 0.2131], ["O", "4a", 0, 0.4395, 0.7151], ["O", "8b", 0.1494, 0.0334, 0.2598], ["O", "8b", 0.1634, 0.2492, 0.6943]], "relaxed_in": "r²SCAN", "starting_structure": "a calculated one from the Alexandria database"}, "ground_state": {"method": "r²SCAN", "program": "dft", "energy_above_hull_meV_per_atom": 58, "magnetic_order": "none"}, "notes_on_the_results": {"notes": ["Its energy isn't settled. Of the 42 atoms over 5.0 Å away, it moves 5 by more than the 0.5 Å that is allowed. The largest such move is O's 0.78 Å, so the supercell may be too small for it, or the crystal unstable. The crystal itself has a lower form, into which the defect lets it relax. With the atom put back, the supercell of 80 atoms relaxes to 16 meV per atom under the crystal, or 1.32 eV in all. There O has moved furthest, by 0.70 Å, and to within 0.1 Å the space group is Cc. In a supercell of 80 atoms that repeats every 10.9 Å, the calculation gave 3.41 eV for the vacancy on O3, against O₂ molecules. The vacancy is set against the supercell relaxed without it, which lies 1.32 eV under the undistorted crystal. A lone vacancy's energy in this crystal may be very different, so nothing here counts as a value. A learned potential (PET-OMat) gave DFT its first guess.", "The remaining notes are on the crystal's structure and ground state.", "Without spin–orbit coupling, a wide gap in r²SCAN of an oxide of Bi is typically within about 10% of the measured edge of absorption."]}, "run_times": {"this_property": ["The learned potential PET-OMat, relaxations of a supercell with a vacancy (79 atoms, 4 defect positions): 2.8 min on 16 vCPUs (AMD EPYC).", "r²SCAN relaxation in a fixed cell, 10 runs (6 k-points): from 2.0 min (80 atoms, 7 steps) to 6.1 min (79 atoms, 13 steps) on 4 vCPUs, summing to 37 min.", "r²SCAN relaxation in a fixed cell, 2 runs (79 atoms, 6 k-points): 30 s (9 steps) and 32 s (15 steps) on 16 vCPUs (AMD EPYC).", "r²SCAN single point, 24 runs: from 11 s (20 atoms, 24 k-points) to 7.1 min (79 atoms, 3×3×3 k-mesh) on 4 vCPUs, summing to 54 min.", "r²SCAN single point, 6 runs (79 atoms, 6 k-points, spin-polarised): 19 to 64 s each on 16 vCPUs, summing to 3.8 min.", "Together these used 8.1 vCPU-hours.", "Its runs, timed or not, include those on the perfect crystal, but not any shared ones behind its element's energy."]}}